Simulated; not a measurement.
{"formula": "SrNi2Si2", "space_group": "Cmcm", "property": "optical response and colour of a metal", "method": {"name": "r²SCAN", "program": "dft", "known_error": "In our tests on 21 metals, its reflectance near 633 nm missed the measured one by 4 percentage points in the median, but by 19 to 28 in copper, TiN and AuAl₂, and in an earlier test by 38 in VN."}, "notes": ["The spectrum is that of independent particles, without local fields or spin–orbit coupling. The free electrons' damping isn't calculated, but taken as 0.1 eV. The transitions between bands are smeared by 0.1 eV, and their lifetimes, which would smooth peaks and dips, are left out.", "A reflectance is a flat surface's at normal incidence, and the colour is that of its mirror reflection in daylight. They and ε are means over polarisations. The film is free-standing and has that mean ε, and the sunlight is AM1.5G. The sphere is far smaller than the wavelength, and a value for a range is a mean over photon energy.", "The lowest plasmon is taken as the first energy at which ε₁ rises through zero with an ε₂ under 2, or under 5 if that zero is sharp. The strongest peak of energy loss can lie far higher. Over 8 eV ε₁ often grazes zero, so the plasmon can be many eV wide, and another zero could have counted. Its energy hasn't been tested against measurement."], "values": {"unscreened_plasma_energy_of_free_electrons_eV": 3.81, "least_unscreened_plasma_energy_over_polarisations_eV": 3.6, "polarisation_of_plasmon_and_onset": "none, as they are those of the mean ε", "lowest_plasmon_eV": 14.47, "interband_onset_eV": null, "reflectance_percent": {"450 nm": 39, "550 nm": 48, "633 nm": 51, "650 nm": 50}, "permittivity_at_633_nm": {"ε1": -2.3, "ε2": 18}, "interband_ε2": {"0.5 eV": 23, "0.75 eV": 17, "1 eV": 16, "1.25 eV": 20, "1.5 eV": 20, "2 eV": 17, "3 eV": 7.8, "5 eV": 6.6}, "plasmonic_quality_−ε1/ε2_at_633_nm": 0.13, "colour_CIELAB": {"L*": 75, "a*": -1, "b*": 10, "C*": 10}, "sunlight_absorbed_by_an_opaque_piece_percent": 49, "daylight_through_a_10_nm_film_percent": 34, "width_of_hyperbolic_range_eV": 0.0, "absorption_of_a_small_sphere_in_water_um2_per_um3": {"400 to 700 nm": 22, "700 to 1350 nm": 8.0}, "mean_interband_ε2_from_800_to_2500_nm": 19}, "structure": {"cell": {"a": 6.401, "b": 5.305, "c": 10.607}, "sites": [["Sr", "4c", 0, 0.2061, 0.25], ["Ni", "8e", 0.2052, 0, 0], ["Si", "8f", 0, 0.31, 0.573]], "relaxed_in": "r²SCAN", "starting_structure": "a calculated one from the Open Quantum Materials Database"}, "ground_state": {"method": "r²SCAN", "program": "dft", "energy_above_hull_meV_per_atom": 0, "magnetic_order": "none"}, "notes_on_the_results": {"notes": ["The free electrons' plasma energy is 3.81 eV (3.6 along a, 3.8 along b and 4.0 along c). The mean ε₁ first rises through zero at 0.94 eV, but with an ε₂ of 17 that is too damped to count as a plasmon. The lowest zero that is sharp, or has little loss, is the plasmon at 14.47 eV.", "Up to 8 eV, the mean ε₂ of the transitions between bands has a local peak of 22 at 1.4 eV. It is already over 1 at 0.3 eV, the lowest energy that is looked at, so no onset is given. A clear window, in which it stays under 1 just above the plasmon, is looked for only where the plasmon lies under 5 eV.", "At 633 nm, by axis, ε is −4.9 + 24i along a, −2.7 + 23i along b and 0.78 + 6.7i along c. Depending on the polarisation, it reflects 61% along a, 58% along b and 33% along c, a contrast of 27 points by the unrounded values.", "The absorption of a small sphere of it in water has no strong, clear peak between 0.5 and 5 eV, but rises to 62 μm² per μm³ by 5 eV. The sphere's plasmon needs ε₁ near −3.5 and a small ε₂.", "From 0.72 eV to 3.25 eV, ε₁ is negative for one polarisation and positive for another, and that is the widest of several such stretches. But to count as hyperbolic it has to be larger in size than ε₂ in both, and no such range is 0.05 eV wide. Within that stretch it comes nearest at 1.02 eV, where ε is 13 + 22i along a, 0.79 + 17i along b and −6.7 + 12i along c."]}, "run_times": {"this_property": ["r²SCAN single point with independent-particle optics (10 atoms, 324 k-points, 83 empty bands, k·p interpolation between the k-points): 24 min on 4 vCPUs (AMD EPYC)."]}}